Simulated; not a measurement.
{"formula": "Sc3Zn4Sn2", "space_group": "C2/m", "property": "Mössbauer parameters", "of": {"nucleus": "119Sn"}, "method": {"name": "r²SCAN", "program": "dft", "known_error": "In our tests its isomer shifts missed 27 measured ones by 0.12 mm/s on average, and its splittings were typically a quarter off, and too large for tin(II)."}, "notes": ["The parameters are for atoms at rest. Velocities are for the γ ray of 23.87 keV. The splitting has the sign of eQVzz, for the excited level's tabulated quadrupole moment Q of −132 mb (Stone, IAEA, INDC(NDS)-0833, 2021).", "The isomer shift is against CaSnO₃ or SnO₂, from the density at the nucleus by a straight line that is fitted to the measured shifts of 27 sites. How well it ranks similar crystals hasn't been tested.", "Spin–orbit coupling is left out, which can move the gradients at and beside Sn. In our tests it moved some heavy elements' by next to nothing, and Bi's in Bi₂Se₃ by over half."], "values": {"sites": {"Sn": {"isomer_shift_mm_per_s": 1.71, "quadrupole_splitting_mm_per_s": -0.35, "Vzz_1e21_V_per_m2": 4.18, "asymmetry": 0.08, "Vzz_axis": "at 76° to its shortest bond (to Zn)"}}}, "structure": {"cell": {"a": 10.281, "b": 4.431, "c": 8.343, "beta": 115.74}, "sites": [["Sc", "2a", 0, 0, 0], ["Sc", "4i", 0.3346, 0, 0.3294], ["Zn", "4i", 0.03, 0, 0.3748], ["Zn", "4i", 0.2569, 0, 0.9401], ["Sn", "4i", 0.384, 0, 0.7219]], "relaxed_in": "r²SCAN", "starting_structure": "a calculated one from the Alexandria database"}, "ground_state": {"method": "r²SCAN", "program": "dft", "energy_above_hull_meV_per_atom": 12, "magnetic_order": "none"}, "notes_on_the_results": {"notes": ["By Löwdin's projections, Sn's valence shell holds 1.51 s and 3.74 p electrons, of which the p orbital along the axis of Vzz holds 1.24 electrons, and the two across it 1.25 each on average. These counts move charge from anions to cations, so they compare only between sites with like neighbours, and to about 0.03 electron. In our tests an imbalance of under 0.2 electron followed the gradient poorly. In a few test crystals an s electron was worth about +3.6 mm/s of shift, and a p electron −0.4."]}, "run_times": {"this_property": ["r²SCAN single point with electric field gradients, 2 runs (9 atoms): 20 s (1,176 k-points) and 34 s (2,304 k-points) on 16 vCPUs (AMD EPYC).", "r²SCAN single point (9 atoms, 576 k-points): 17 s on 16 vCPUs (AMD EPYC).", "Together these used 19 vCPU-minutes."]}}